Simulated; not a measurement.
{"formula": "PbLa2Br2", "space_group": "R-3m", "property": "relaxed structure and formation energy", "method": {"name": "r²SCAN+rVV10", "program": "our DFT code", "known_error": "On layered crystals in our tests, it missed measured formation enthalpies by 0.08 eV per atom and volumes by 1.9% on average. Its competing phases and elements may have used any of our builds. Put on one zero, their energies agreed within 0.13 meV per atom in nine of ten, but about one magnetic run in fifty ended in another state."}, "notes": ["The values with spin–orbit coupling rest on a further run, with no atom moved. All the others leave it out. In our tests on six compounds, our DFT code and VASP differed by 0.01 eV per atom on average in the coupling's effect on the formation energy.", "The hull is built from a list of measured and predicted phases of these elements, in the same method. Most of those were relaxed by a learned potential and then loosely by DFT, which in a few left the potential's cell as it was.", "Without spin–orbit coupling, which lowers free atoms of Tl, Pb, Bi and Po, the cohesive energy is too high.", "Its two gaps alone don't show whether spin–orbit coupling has inverted the bands.", "Without spin–orbit coupling, the gap in r²SCAN+rVV10 of a compound of Pb, Bi or Po can be far wider than the real one, as it is in PbTe and Bi₂Te₃.", "With spin–orbit coupling a gap in r²SCAN+rVV10 is usually too narrow, unless the bands are inverted, so it needn't be nearer the real one than the gap without."], "caution": "Some of these results are doubtful; see the notes after them.", "values": {"formation_energy_eV_per_atom": -1.603, "energy_above_hull_meV_per_atom": 19, "cohesive_energy_eV_per_atom": 4.51, "band_gap_eV": 0.42, "gap_is_direct": false, "least_direct_gap_eV": 0.66, "density_g_per_cm3": 5.96, "volume_Å3_per_atom": 35.91, "magnetic_order": "none", "formation_energy_with_spin_orbit_eV_per_atom": -1.62, "band_gap_with_spin_orbit_eV": 0.15, "least_direct_gap_with_spin_orbit_eV": 0.55, "dimensions_of_bonding": 2, "is_polar": false, "nearest_neighbours_Å": {"La–Br": 3.12, "Pb–La": 3.22}, "neighbours": {"Pb": "6 La at 3.22 Å [octahedron]", "La": "3 Br at 3.12 Å and 3 Pb at 3.22 Å", "Br": "3 La at 3.12 Å"}, "lowest_mixture_of_other_formulas": [{"formula": "LaBr3", "space_group": "P6_3/m", "share_of_atoms": 0.469, "formation_energy_eV_per_atom": -2.301, "structure_is_from": "the Materials Project"}, {"formula": "La5Pb3Br", "space_group": "P6_3/mcm", "share_of_atoms": 0.434, "formation_energy_eV_per_atom": -1.082, "structure_is_by_analogy": true}, {"formula": "La3Pb4", "space_group": "Cmcm", "share_of_atoms": 0.097, "formation_energy_eV_per_atom": -0.752, "structure_is_by_analogy": true}], "energy_above_that_mixture_meV_per_atom": 19}, "structure": {"cell": {"a": 4.571, "c": 29.759}, "sites": [["Pb", "3a", 0, 0, 0], ["La", "6c", 0, 0, 0.3953], ["Br", "6c", 0, 0, 0.2157]], "relaxed_in": "r²SCAN+rVV10", "before_relaxation": {"source": "a calculated one from the Alexandria database", "space_group": "R-3m", "cell": {"a": 4.596, "c": 31.75}, "sites": [["Pb", "3a", 0, 0, 0], ["La", "6c", 0, 0, 0.3919], ["Br", "6c", 0, 0, 0.2226]]}}, "notes_on_the_results": {"notes": ["DFT reaches this structure both by itself and after a learned potential has taken the relaxation's first steps. No distortion of lower symmetry was looked for, except any that an order of spins or orbitals brings, so the crystal may be unstable against one.", "With a gap as narrow as this crystal's, r²SCAN+rVV10 can put the wrong valley lowest, as it does in Ge.", "Through its 3 Br, La shares corners with 6 La (La–Br–La 94°). That count leaves out Pb.", "The strongest bonds, judged by their lengths, form layers, and the shortest contact between those is Br–Br at 3.94 Å.", "The formation energy is relative to fcc Pb, double hcp La and solid Br₂.", "Another structure of this formula, one from OQMD in space group P-3m1, lies 8 meV per atom below the crystal. That structure has a formation energy of −1.610 eV per atom and 35.2 Å³ per atom, and is listed with 5 atoms in its primitive cell. On its own mesh of k-points, that structure's gap is 0.5 eV in r²SCAN+rVV10 (a full calculation, which looks between those k-points, may find it up to 1 eV narrower, or closed).", "No moments survive from a start with parallel spins.", "The band gap is indirect, from Γ to the zone-boundary point k = (0, 0.5, 1). The least direct gap lies at the zone-boundary point k = (0, 0.5, 1). Here k is in the reciprocal axes of the conventional cell."]}, "run_times": {"relaxation_and_ground_state": ["The learned potential PET-MAD, first guess at the structure, which DFT may not use (5 atoms): 11 s on 4 vCPUs (Intel Xeon).", "Our DFT code, r²SCAN+rVV10 single point, 5 runs (5 atoms): from 5 s (256 k-points) to 13 s (50 k-points, spin-polarised) on 4 vCPUs (Intel Xeon), summing to 43 s.", "Our DFT code, r²SCAN+rVV10 relaxation, 3 runs (5 atoms): from 5 s (50 k-points, 3 steps) to 27 s (121 k-points, 7 steps) on 4 vCPUs (Intel Xeon), summing to 44 s.", "Our DFT code, r²SCAN+rVV10 relaxation (5 atoms, 256 k-points, 5 steps): 14 s on 16 vCPUs (Intel Xeon).", "Our DFT code, r²SCAN+rVV10 single point with band energies, 2 runs (5 atoms, 196 k-points): 7 s (bands at 34 k-points) and 18 s (bands at 94 k-points) on 4 vCPUs (Intel Xeon).", "Our DFT code, r²SCAN+rVV10+SOC single point with band energies (5 atoms, 100 k-points, bands at 9 k-points): 13 s on 4 vCPUs (Intel Xeon).", "Our DFT code, r²SCAN+rVV10+SOC single point with band energies (5 atoms, 100 k-points, with a search for the band edges over many further k-points): 8 s on 16 vCPUs (Intel Xeon).", "Together these used 15 vCPU-minutes."]}}